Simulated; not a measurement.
{"material": "amorphous SiO₂/largely crystalline HfO₂ with an oxide layer of 50% Lu and 50% Nb, at 3.6×10¹⁴ cations/cm²", "family": "thinner and thicker dipole layers between amorphous silica and largely crystalline hafnia", "design": {"dopant": "Lu", "codopant": "Nb", "share": 50, "cations": 4}, "added_cations_1e14_per_cm2": {"Lu": 1.81, "Nb": 1.81}, "method": "Learned potentials made this structure. NEP89 quenched the two films, and PET-MAD relaxed them, and then, with every mass set to 25 u, melted the middle of the stack at 5000 K, held it at 3200 K for 4.5 ps, cooled it to 1400 K in 9 ps and then to 100 K, and relaxed it. r²SCAN at 500 eV (PAW, Γ point, dipole correction) then relaxed it for up to 12 steps, towards 0.12 eV/Å. Atoms tagged 0 stayed where the potentials put them, and those tagged 2 moved as one body. The undoped stacks' and crystalline oxides' values were calculated beforehand in the DFT code, with the same PAW files. A threshold shift is the vacuum step of a blank, which is the same stack with a layer of HfO₂, less this stack's. The blank's layer has as many cations as this one. What HSE06 adds to the blank is taken from a blank with eight. No cell was tested for whether bonds still join the silica to the hafnia.", "check_against_measurements": "At this dose the method failed its check. With La, Al and Y, mean shifts from the blank were 0.165 V off, where predicting no shift gives 0.166, though the three came out in the measured order. From the stack with no layer, which wasn't the check's zero, they were 0.05 V off. The measured values were interpolated or scaled from other doses, and the other elements and quantities are unchecked at this one. No measured shift was compared for Lu. No measured shift was compared for Nb.", "limits": "There is no silicon channel, gate metal or fixed charge, and the layer was put at the interface by hand. The potentials have no explicit long-range electrostatics. PET-MAD's energies favour large dipoles more than r²SCAN's do, so it probably exaggerates differences between layers. The slab's free faces can set its gap. The melt's height is fixed by an assumed volume for each oxide, which the added thickness mostly repeats.", "note": "This is one small glass. Its step scatters from glass to glass by 0.6 to 1.2 V, depending on the layer, so only the mean of many is a prediction. A state's shares are as the DFT code divides it among the atoms, and another division would give other shares.", "zero_of_the_shifts": "The blank only adds HfO₂ to HfO₂, which should shift nothing, yet its vacuum step lies 0.21 ± 0.05 V from that of the stack with no layer, for an unknown cause. So the zero of these shifts is unsure by about that much, and those from the blank were mostly more negative than the measured ones. This layer's mean shift is negative from the blank and positive from the stack with no layer, so the calculation doesn't show which way it moves a threshold.", "threshold_shift_of_all_cells_V": {"mean": -0.045, "standard_error": 0.076, "cells": 127, "mean_from_the_stack_with_no_layer": 0.175}, "r2SCAN": {"vacuum_step_hafnia_less_silica_eV": -0.686, "slab_gap_eV": 3.537, "highest_filled_state_shares": {"Si": 0.0, "O": 0.94, "Hf": 0.06, "Lu": 0.0, "Nb": 0.0}, "lowest_empty_state_shares": {"Si": 0.0, "O": 0.35, "Hf": 0.09, "Lu": 0.0, "Nb": 0.56}, "threshold_shift_V": -0.495, "largest_force_left_eV_per_angstrom": 0.107, "dopants": {"Lu": {"effective_coordination_number": 4.34, "oxygen_bond_angstrom": 2.159, "share_of_its_oxygens_on_Si": 0.22, "share_of_its_oxygens_on_Hf": 0.56}, "Nb": {"effective_coordination_number": 3.96, "oxygen_bond_angstrom": 1.85, "share_of_its_oxygens_on_Si": 0.0, "share_of_its_oxygens_on_Hf": 0.75}}, "Si_O_Si_bridges": 47, "oxygens_on_one_Si": 2, "O_O_bonds": 0}, "structure_from_the_learned_potentials": {"cell_angstrom": [10.5, 10.5, 28.0], "elements": "Si O O O O O O O O O Si Si O Si O O O O O Si O O Si Si Si O O Si O O O O O Si Si Si Si O O O Si O Si O O Si O Si O O O O O O O Si Si O O Si O Si Si O O Si O O O O O Si Hf Hf O Hf Hf O O O Hf O Hf O O O O O O O O O O O Hf Hf O O O O O O O O O O O Hf O O O Hf O Hf Hf O Hf O O Hf O Hf Hf O O Hf O O Hf O O Hf Hf O Hf O O O Hf O Hf O O Hf O O O Lu Nb Nb O O O O Lu O", "tags": "010010000000111110100001100110100011110101010110101010110010011000011110111212122212222222211122112221121221121212111212122211122111212111121221111111111111", "positions_angstrom": [[1.001, 0.464, 6.278], [0.685, 9.182, 10.01], [0.733, 9.462, 5.652], [10.414, 1.648, 5.937], [2.712, 8.857, 11.671], [9.079, 9.995, 8.615], [3.467, 5.588, 7.49], [7.79, 6.24, 5.29], [2.524, 7.428, 5.665], [0.857, 7.606, 7.603], [3.625, 1.691, 6.742], [9.263, 5.832, 5.873], [8.694, 1.344, 12.323], [4.141, 9.582, 11.553], [6.116, 1.96, 12.345], [7.656, 3.951, 12.212], [7.147, 6.549, 11.674], [1.061, 4.887, 7.84], [0.369, 10.144, 12.418], [0.24, 6.236, 8.233], [2.949, 3.075, 7.228], [9.174, 3.035, 7.97], [0.988, 7.881, 6.001], [8.049, 5.244, 11.332], [3.094, 4.552, 11.265], [4.939, 6.402, 5.342], [7.831, 2.153, 5.912], [10.311, 1.165, 11.997], [0.28, 6.351, 9.828], [4.55, 7.909, 7.422], [4.82, 1.861, 10.115], [6.599, 3.22, 7.97], [0.977, 0.293, 7.884], [2.572, 4.368, 8.103], [7.573, 2.38, 11.788], [0.054, 10.45, 9.189], [0.438, 6.052, 11.401], [7.351, 8.973, 10.478], [10.41, 6.859, 5.28], [5.219, 8.421, 12.085], [3.802, 6.824, 6.457], [7.733, 2.328, 10.166], [9.294, 2.764, 6.346], [8.033, 4.82, 9.747], [5.089, 1.95, 6.074], [6.348, 7.778, 11.008], [2.903, 4.215, 9.676], [7.906, 3.385, 8.947], [0.527, 2.288, 12.849], [3.947, 0.714, 7.975], [4.043, 0.518, 12.281], [9.305, 6.053, 7.497], [10.477, 1.131, 10.328], [6.349, 5.993, 7.452], [1.575, 4.982, 11.807], [4.626, 1.947, 11.724], [7.565, 9.588, 8.946], [6.233, 4.165, 5.515], [0.804, 7.467, 12.15], [6.339, 5.727, 5.845], [6.504, 0.295, 8.72], [4.982, 0.57, 9.165], [1.081, 8.977, 11.561], [2.498, 0.951, 5.83], [7.126, 8.416, 7.927], [6.422, 2.822, 6.383], [9.533, 4.225, 5.62], [9.511, 5.581, 11.909], [5.602, 7.17, 9.719], [3.985, 5.787, 11.714], [4.515, 9.771, 10.009], [5.906, 7.376, 8.157], [2.176, 2.922, 18.423], [8.921, 2.921, 18.68], [8.911, 3.748, 16.911], [8.778, 7.025, 22.291], [5.477, 7.459, 18.709], [1.774, 8.28, 20.707], [3.782, 1.764, 18.842], [1.777, 0.305, 20.901], [3.526, 9.692, 21.19], [5.276, 8.28, 20.709], [8.196, 5.103, 15.426], [0.03, 5.876, 22.714], [3.526, 3.069, 22.662], [8.777, 5.553, 20.905], [0.027, 8.315, 22.663], [5.275, 3.029, 20.705], [7.022, 3.068, 22.661], [7.026, 8.318, 22.666], [3.528, 0.629, 22.715], [2.004, 1.253, 15.244], [0.059, 4.207, 19.015], [6.571, 9.536, 18.996], [3.527, 4.44, 21.19], [0.027, 9.69, 21.193], [6.094, 1.873, 17.432], [5.93, 8.12, 16.808], [0.027, 3.067, 22.66], [7.026, 0.628, 22.72], [1.777, 3.03, 20.705], [8.474, 1.121, 17.9], [7.325, 3.325, 14.986], [3.527, 5.878, 22.718], [1.497, 9.476, 16.928], [8.776, 8.28, 20.709], [5.278, 0.304, 20.901], [10.209, 0.179, 17.369], [5.349, 5.481, 17.642], [5.276, 5.554, 20.902], [3.495, 6.98, 18.416], [7.026, 9.691, 21.195], [4.362, 10.391, 16.501], [1.778, 7.025, 22.289], [5.233, 3.538, 18.405], [3.813, 3.473, 16.923], [7.611, 1.664, 15.996], [8.776, 0.304, 20.906], [3.564, 9.471, 19.045], [5.277, 1.776, 22.289], [7.587, 7.056, 14.68], [8.776, 1.776, 22.29], [5.276, 7.026, 22.291], [7.025, 5.879, 22.715], [3.392, 4.394, 19.15], [5.02, 0.26, 18.353], [8.755, 6.347, 17.012], [0.027, 0.628, 22.716], [1.778, 1.777, 22.288], [0.106, 6.858, 18.835], [7.226, 6.824, 19.188], [1.818, 8.057, 18.501], [7.025, 4.441, 21.19], [0.515, 1.702, 18.291], [0.028, 4.441, 21.19], [9.64, 1.26, 15.626], [7.164, 3.895, 19.081], [8.837, 8.981, 16.918], [8.859, 7.779, 18.658], [1.779, 5.555, 20.898], [0.079, 5.389, 17.272], [3.523, 8.319, 22.66], [8.776, 3.03, 20.706], [3.422, 5.463, 16.807], [10.059, 4.91, 14.994], [10.405, 9.429, 19.021], [7.096, 10.309, 15.191], [0.48, 2.799, 14.902], [2.766, 10.151, 15.63], [7.361, 8.543, 15.777], [3.739, 5.989, 14.976], [3.63, 3.176, 12.003], [1.612, 6.638, 16.886], [1.435, 3.943, 16.728], [3.351, 7.025, 13.307], [3.028, 8.945, 14.286]]}, "structure_after_r2SCAN": {"cell_angstrom": [10.5, 10.5, 28.0], "elements": "Si O O O O O O O O O Si Si O Si O O O O O Si O O Si Si Si O O Si O O O O O Si Si Si Si O O O Si O Si O O Si O Si O O O O O O O Si Si O O Si O Si Si O O Si O O O O O Si Hf Hf O Hf Hf O O O Hf O Hf O O O O O O O O O O O Hf Hf O O O O O O O O O O O Hf O O O Hf O Hf Hf O Hf O O Hf O Hf Hf O O Hf O O Hf O O Hf Hf O Hf O O O Hf O Hf O O Hf O O O Lu Nb Nb O O O O Lu O", "tags": "010010000000111110100001100110100011110101010110101010110010011000011110111212122212222222211122112221121221121212111212122211122111212111121221111111111111", "positions_angstrom": [[1.001, 0.464, 6.278], [0.67, 9.151, 9.96], [0.733, 9.462, 5.652], [10.414, 1.648, 5.937], [2.687, 8.729, 11.551], [9.079, 9.995, 8.615], [3.467, 5.588, 7.49], [7.79, 6.24, 5.29], [2.524, 7.428, 5.665], [0.857, 7.606, 7.603], [3.625, 1.691, 6.742], [9.263, 5.832, 5.873], [8.768, 1.367, 12.309], [4.129, 9.447, 11.551], [6.143, 1.89, 12.342], [7.62, 3.95, 12.209], [7.336, 6.58, 11.628], [1.061, 4.887, 7.84], [0.398, 10.117, 12.367], [0.24, 6.236, 8.233], [2.949, 3.075, 7.228], [9.174, 3.035, 7.97], [0.988, 7.881, 6.001], [8.124, 5.198, 11.32], [3.22, 4.455, 11.218], [4.939, 6.402, 5.342], [7.831, 2.153, 5.912], [10.372, 1.138, 11.945], [0.321, 6.317, 9.828], [4.55, 7.909, 7.422], [4.812, 1.799, 10.137], [6.599, 3.22, 7.97], [0.977, 0.293, 7.884], [2.572, 4.368, 8.103], [7.594, 2.366, 11.8], [0.055, 10.433, 9.174], [0.497, 6.036, 11.407], [7.385, 8.98, 10.472], [10.41, 6.859, 5.28], [5.266, 8.311, 12.028], [3.802, 6.824, 6.457], [7.742, 2.333, 10.172], [9.294, 2.764, 6.346], [8.056, 4.817, 9.73], [5.089, 1.95, 6.074], [6.434, 7.743, 10.978], [2.874, 4.134, 9.666], [7.906, 3.385, 8.947], [0.703, 2.226, 12.732], [3.947, 0.714, 7.975], [4.074, 0.393, 12.284], [9.305, 6.053, 7.497], [10.5, 1.126, 10.285], [6.349, 5.993, 7.452], [1.834, 5.199, 11.852], [4.64, 1.842, 11.747], [7.565, 9.588, 8.946], [6.233, 4.165, 5.515], [0.6, 7.492, 12.12], [6.339, 5.727, 5.845], [6.504, 0.295, 8.72], [4.971, 0.521, 9.173], [1.063, 8.927, 11.509], [2.498, 0.951, 5.83], [7.126, 8.416, 7.927], [6.422, 2.822, 6.383], [9.533, 4.225, 5.62], [9.646, 5.321, 11.865], [5.664, 7.126, 9.713], [4.316, 5.546, 11.558], [4.523, 9.71, 10.007], [5.906, 7.376, 8.157], [2.852, 2.407, 18.075], [9.596, 2.452, 18.314], [9.751, 3.178, 16.467], [9.429, 6.522, 21.931], [6.079, 6.936, 18.37], [2.425, 7.777, 20.346], [4.443, 1.245, 18.485], [2.428, -0.198, 20.541], [4.178, 9.189, 20.83], [5.927, 7.777, 20.348], [8.825, 4.7, 15.119], [0.681, 5.373, 22.354], [4.178, 2.566, 22.302], [9.428, 5.05, 20.545], [0.678, 7.812, 22.303], [5.926, 2.526, 20.345], [7.674, 2.565, 22.301], [7.677, 7.815, 22.306], [4.179, 0.126, 22.355], [2.561, 0.984, 15.071], [0.687, 3.75, 18.677], [7.29, 9.049, 18.663], [4.178, 3.937, 20.83], [0.678, 9.187, 20.833], [6.742, 1.359, 17.098], [6.533, 7.72, 16.518], [0.678, 2.564, 22.299], [7.677, 0.125, 22.36], [2.428, 2.527, 20.345], [9.1, 0.65, 17.575], [7.925, 2.908, 14.753], [4.178, 5.375, 22.357], [2.145, 9.087, 16.619], [9.427, 7.777, 20.348], [5.93, -0.199, 20.541], [10.807, -0.302, 17.033], [5.968, 5.014, 17.311], [5.927, 5.051, 20.542], [4.076, 6.449, 18.142], [7.677, 9.188, 20.835], [4.985, 9.979, 16.152], [2.429, 6.522, 21.928], [5.891, 3.04, 18.032], [4.496, 2.981, 16.555], [8.232, 1.186, 15.652], [9.427, -0.199, 20.546], [4.252, 8.948, 18.666], [5.928, 1.272, 21.929], [8.184, 6.595, 14.401], [9.428, 1.273, 21.93], [5.927, 6.522, 21.931], [7.676, 5.376, 22.355], [4.047, 3.883, 18.789], [5.707, -0.251, 18.015], [9.318, 5.8, 16.772], [0.678, 0.125, 22.356], [2.429, 1.274, 21.928], [0.717, 6.422, 18.502], [7.826, 6.33, 18.887], [2.444, 7.606, 18.157], [7.676, 3.938, 20.83], [1.144, 1.261, 17.878], [0.679, 3.938, 20.829], [10.213, 0.699, 15.28], [7.838, 3.403, 18.667], [9.444, 8.481, 16.557], [9.428, 7.303, 18.33], [2.43, 5.052, 20.538], [0.718, 4.991, 16.97], [4.174, 7.816, 22.3], [9.427, 2.526, 20.346], [4.013, 4.98, 16.527], [10.711, 4.644, 14.733], [11.035, 8.963, 18.67], [7.68, 9.86, 14.813], [0.943, 2.456, 14.825], [3.347, 9.87, 15.356], [7.946, 8.12, 15.439], [4.32, 5.625, 14.724], [3.599, 3.055, 12.007], [2.225, 6.259, 16.533], [2.158, 3.608, 16.46], [3.632, 6.682, 13.194], [3.454, 8.664, 13.991]]}, "run_times": ["melt and quench of 2 cells with the learned potential PET-MAD, 64 runs (156 atoms): 2,317 to 8,830 s each on 4 vCPUs (AMD EPYC, Intel Xeon).", "r²SCAN relaxation, 128 runs (156 atoms): 82 to 700 s each on 16 vCPUs (AMD EPYC, Intel Xeon).", "HSE06 single point, 4 runs (156 atoms): 394 to 645 s each on 16 vCPUs (AMD EPYC, Intel Xeon)."]}